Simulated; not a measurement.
{"formula": "Ba3In2Sb4", "space_group": "C2/m", "property": "Mössbauer parameters", "of": {"nucleus": "121Sb"}, "method": {"name": "r²SCAN+rVV10", "program": "dft", "known_error": "In our tests its isomer shifts missed 16 measured ones by 0.5 mm/s on average, and its quadrupole couplings missed 83 measured ones of various elements, three of them Sb's, by 10% in the median."}, "notes": ["The parameters are for atoms at rest. Velocities are for the γ ray of 37.13 keV. The coupling is eQVzz, for the ground level's tabulated quadrupole moment Q of −543 mb (Stone, IAEA, INDC(NDS)-0833, 2021). A site's number counts its element's sites in the structure's order.", "The isomer shift is against InSb, from the density at the nucleus by a straight line that is fitted to the measured shifts of 16 sites. In our tests that line put InSb itself at +0.47 mm/s, and not at zero. How well it ranks similar crystals hasn't been tested.", "Spin–orbit coupling is left out, which can move the gradients at and beside In and Sb. In our tests it moved some heavy elements' by next to nothing, and Bi's in Bi₂Se₃ by over half."], "caution": "The crystal's structure or ground state is in some doubt; see the notes after the results.", "values": {"sites": {"Sb1": {"isomer_shift_mm_per_s": 0.13, "quadrupole_coupling_mm_per_s": -4.96, "Vzz_1e21_V_per_m2": 11.3, "asymmetry": 0.79, "Vzz_axis": "along b"}, "Sb2": {"isomer_shift_mm_per_s": 0.21, "quadrupole_coupling_mm_per_s": -14.78, "Vzz_1e21_V_per_m2": 33.7, "asymmetry": 0, "Vzz_axis": "towards a neighbouring In"}}, "mean_isomer_shift_mm_per_s": 0.17}, "structure": {"cell": {"a": 15.607, "b": 4.701, "c": 10.699, "beta": 123.57}, "sites": [["Ba", "2a", 0, 0, 0], ["Ba", "4i", 0.3747, 0, 0.2767], ["In", "4i", 0.3186, 0, 0.6589], ["Sb", "4i", 0.0975, 0, 0.4078], ["Sb", "4i", 0.3134, 0, 0.9144]], "relaxed_in": "r²SCAN+rVV10", "starting_structure": "a calculated one from the Alexandria database"}, "ground_state": {"method": "r²SCAN+rVV10", "program": "dft", "energy_above_hull_meV_per_atom": 36, "magnetic_order": "none"}, "notes_on_the_results": {"notes": ["By Löwdin's projections, Sb1's valence shell holds 1.56 s and 3.71 p electrons, of which the p orbital along the axis of Vzz holds 1.15 electrons, and the two across it 1.28 each on average; Sb2's valence shell holds 1.53 s and 3.76 p electrons, of which the p orbital along the axis of Vzz holds 1.03 electrons, and the two across it 1.37 each on average. These counts move charge from anions to cations, so they compare only between sites with like neighbours, and to about 0.03 electron. In our tests such counts followed large changes of a gradient, but not always those of about 10%. In a few test crystals an s electron was worth about −19 mm/s of shift, and a p electron +1.", "The remaining notes are on the crystal's structure and ground state.", "Another structure of this formula, one from Alexandria in space group Pnnm, lies 25 meV per atom below the crystal."]}, "run_times": {"this_property": ["r²SCAN+rVV10 single point with electric field gradients, 2 runs (9 atoms): 32 s (648 k-points) and 50 s (1,323 k-points) on 16 vCPUs (Intel Xeon).", "r²SCAN+rVV10 single point (9 atoms, 288 k-points): 23 s on 16 vCPUs (Intel Xeon).", "Together these used 28 vCPU-minutes."]}}